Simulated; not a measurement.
{"fragment": "Me-amd", "formula": "C4H9N2", "abbreviations": {"Me-amd": "N,N'-dimethylacetamidinate, C4H9N2"}, "face": "Cu(111)", "about": "Part of a network of reactions for the thermal atomic layer deposition of Cu on itself. The slab was cut from the crystal at rev-vdW-DF2's lattice (a = 3.608 Å), and is 6.2 Å thick, with its lowest 50% of atoms held. In rev-vdW-DF2's tests of this slab with Cl, CO and an adatom, a finer k-mesh than the energies' moved an energy of adsorption by up to 0.02 eV (1.4%), a wider cell (where the site was the same) by 0.03 eV (2.2%), and more held layers by 0.04 eV (3.0%), where the percentages are of those energies' mean size.", "method": "Plane-wave PAW DFT. rev-vdW-DF2 made the structures and vibrations, from starts that learned potentials proposed, and r²SCAN+rVV10, optB88-vdW and RPBE are single points on those structures. optB88-vdW is close kin to rev-vdW-DF2, so their agreement shows little, and RPBE has no dispersion, so it binds large fragments too weakly. A star marks what is adsorbed. Each fragment is alone in its cell on a clean face, where a film that grows is crowded and rough. Energies are electronic, with no zero-point energy unless they say so. The slab is Cu64, with its lowest 32 atoms held, in a cell of 0.90 nm² by 25 Å, with a dipole correction. Its k-mesh is 2×2 shifted for structures and 4×4 shifted for energies, which are extrapolated from a Gaussian smearing of 0.2 eV. Each energy had a search for lower electronic states. rev-vdW-DF2's also tested for a magnet, and the other methods have spin only where it found one. Free molecules and solids were relaxed in rev-vdW-DF2 too, in cells and meshes of their own, and each method has one cutoff for them and the slab. Atoms count as bonded within 1.22 times the sum of their covalent radii plus 0.1 Å, and hollows of different stacking aren't told apart. Wavenumbers are with the slab held still, so by the reduced mass the stretch of a bond to one of its atoms is too low, by up to about half where that atom is much the lighter.", "search": "The learned potential PET-MAD relaxed 112 starts, which were made by docking it at random sites. It then tried 96 changes to the lowest. Another learned potential relaxed 144 more starts. DFT relaxed 2 of the proposed structures.", "known_errors": ["Against 9 binding energies of H, O and small molecules on Ru, Rh and Ir, derived from measurements, the mean absolute error was 0.33 eV (29% of the mean size) in rev-vdW-DF2, 0.49 (43%) in r²SCAN+rVV10, 0.33 (29%) in optB88-vdW and 0.29 (25%) in RPBE. In rev-vdW-DF2, all of them were too strong. RPBE's error is mostly that of NH₃ and two alkanes, which it binds too weakly or not at all. In rev-vdW-DF2, 7 differences between them of over 0.2 eV (0.61 on average) were 25% off, and 100% had the right sign. So rev-vdW-DF2 missed our pass mark (0.2 eV and 25%, with differences under 50% off and 85% right in sign). Trends between faces are barely tested. No measured case had a halogen, a precursor or a large ligand, or was on Mo or a compound.", "A random 75 early fragments were searched again, about three times as hard and from another seed. In rev-vdW-DF2 that found a state over 0.1 eV lower (3% of a mean formation energy) in 6 of them, by at most 0.8 eV. The larger ones among them had had about 50 to 65 starts on PET-MAD, where later ones have 112."], "formation_energy_eV": {"reaction": "4 CH4(g) + 2 NH3(g) → Me-amd* + 6.5 H2(g)", "rev-vdW-DF2": 3.78, "r²SCAN+rVV10": 4.07, "optB88-vdW": 3.61, "RPBE": 5.76, "range": "2.15 eV, 50% of their mean size (0.46 eV without RPBE)", "signs": "agree"}, "in_rev-vdW-DF2": {"bonded": "N to 1 Cu (×2)", "bonds_to_the_slab_Å": {"N5–Cu(s)": [1.96], "N11–Cu(s)": [1.96]}, "own_bonds_Å": {"C1–N5": 1.46, "N5–C6": 1.34, "C6–C7": 1.51, "C6–N11": 1.34, "N11–C12": 1.46}, "bader_charge_e": -0.45, "bader_charges_e": {"C1": 0.33, "N5": -1.11, "C6": 1.03, "C7": 0.01, "N11": -1.11, "C12": 0.33}, "work_function_eV": {"clean": 5.02, "with_it": 3.85}, "d_band_centre_of_the_bonded_atoms_when_clean_eV": -2.44, "largest_move_of_a_slab_atom_Å": 0.14, "wavenumbers_cm-1": "32 51 59 86 96 169 180 214 225 236 269 352 428 525 559 609 810 961 1002 1023 1065 1081 1097 1124 1143 1345 1366 1375 1404 1408 1423 1428 1431 1439 1461 1487 2875 2878 2927 2929 2946 2947 2950 3026 3062", "poses_and_their_eV_above_it_on_the_structures_mesh": [["N to 1 Cu (×2)", 0.0], ["N to 1 Cu; N to 2 Cu", 0.01]], "structure_Å": "C1 0.00 0.00 2.87; H2 0.97 0.33 3.28; H3 0.21 -0.86 2.21; H4 -0.63 -0.38 3.70; N5 -0.67 1.04 2.10; C6 -1.21 2.07 2.76; C7 -1.07 2.15 4.26; H8 -0.10 1.75 4.59; H9 -1.86 1.55 4.75; H10 -1.15 3.18 4.62; N11 -1.87 3.03 2.10; C12 -2.52 4.08 2.87; H13 -1.80 4.80 3.31; H14 -3.18 4.66 2.20; H15 -3.16 3.68 3.68; Cu(s) -0.65 0.89 0.14; Cu(s) -1.94 3.14 0.14"}, "run_times": ["a search for a fragment's poses with the learned potential PET-MAD (79 atoms): 983 s on 16 vCPUs (Intel Xeon).", "relaxations with a learned potential, and not DFT (79 atoms): 21 s on one shared H100.", "rev-vdW-DF2 relaxation of a slab, 3 runs (64 to 79 atoms): 33 to 404 s each on 16 vCPUs (AMD EPYC, Intel Xeon).", "rev-vdW-DF2 single point on a slab, with a search for lower electronic states, 4 runs (64 to 79 atoms): 22 to 567 s each on 16 vCPUs (AMD EPYC).", "r²SCAN+rVV10 single point on a slab, with a search for lower electronic states, 2 runs (64 to 79 atoms): 210 to 325 s each on 16 vCPUs (AMD EPYC, Intel Xeon).", "optB88-vdW single point on a slab, with a search for lower electronic states, 2 runs (64 to 79 atoms): 73 to 229 s each on 16 vCPUs (Intel Xeon).", "RPBE single point on a slab, with a search for lower electronic states, 2 runs (64 to 79 atoms): 50 to 72 s each on 16 vCPUs (AMD EPYC).", "rev-vdW-DF2 force constants of an adsorbate by finite differences in the DFT code, 3 runs (79 atoms): 580 to 969 s each on 16 vCPUs (Intel Xeon)."]}